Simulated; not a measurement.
{"formula": "CdSiAs2", "space_group": "I-42d", "property": "point defect", "of": {"defect": "Cd vacancy"}, "method": {"name": "r²SCAN supercell at one k-point, searched from several starting structures in PBEsol, corrected for its size, and set against HSE06's band edges", "program": "VASP 6.6.1, with our DFT code for the band edges and the permittivity, and pydefect 0.10.1 for the correction", "known_error": "This sort of defect wasn't checked systematically, but donors' levels deeper than 0.1 eV were 0.4 eV from measured ones on average, and anion vacancies' 0.6 eV; formation energies were 0.5 eV off for Schottky and Frenkel pairs, nearly all in halides, and a like calculation of neutral oxygen vacancies was 0.8 eV off."}, "notes": ["Charges from +2 to −2 were calculated, in a supercell of 48 atoms whose images lie 10.8 Å apart. There, at one mean-value k-point, away from Γ, VASP relaxed 20 defect structures with PBEsol, and then, with r²SCAN, the best at each charge that the defect held. A relaxation stops, often at its first step in the second functional, once it is predicted to gain under 4 meV more in the first or 8 meV in the second, and that gain is counted. One that runs out of steps may have up to 50 meV left. The size correction (after Kumagai and Oba) uses a static permittivity of 13.5 to 14.1 by axis.", "At a charge of 0 or above, the vacancy's holes can bond the anions around it in many ways. So further starting structures brought those anions together, or moved one towards the empty site. The most promising new structures, if any, were also relaxed in r²SCAN, and count where it finds them clearly lower. A still lower one isn't ruled out.", "Only the nearest neighbours are listed, so longer bonds may be left out."], "caution": "Some of these results are doubtful; see the notes after them.", "structure": {"cell": {"a": 5.918, "c": 10.937}, "sites": [["Cd", "4a", 0, 0, 0], ["Si", "4b", 0, 0, 0.5], ["As", "8d", 0.2905, 0.25, 0.125]], "relaxed_in": "r²SCAN", "starting_structure": "a calculated one from the Materials Project"}, "values": {"host_band_gap_eV": 1.43, "stable_charges": [0, -1, -2], "further_charges_may_be_stable": true, "transition_levels": [{"charges": "0/-1", "above_valence_band_eV": null, "below_conduction_band_eV": null}, {"charges": "-1/-2", "above_valence_band_eV": 0.2, "below_conduction_band_eV": 1.22}], "formation_energy_with_fermi_level_at_valence_band_top_eV": {"+2": 2.63, "0": null, "-1": 2.37, "-2": 2.57}, "formation_energy_with_fermi_level_in_mid_gap_eV": 1.14, "growth_for_these_energies": {"favours_the_defect": "most", "chemical_potentials_from_elements_at_0_K_eV": {"Cd": -0.48}, "in_equilibrium_with": ["solid SiAs₂ from the Materials Project"]}, "opposite_growth": {"chemical_potentials_from_elements_at_0_K_eV": {"Cd": -0.04}, "in_equilibrium_with": ["elemental Si", "solid Cd₃As₂ from the Materials Project"], "adds_to_formation_energy_eV": 0.43}, "unpaired_electrons": {"-1": 1, "-2": 0}}, "ground_state": {"method": "r²SCAN", "program": "our DFT code", "energy_above_hull_meV_per_atom": 0, "magnetic_order": "none"}, "notes_on_the_results": {"notes": ["Aligned by the mean electrostatic potential, HSE06's valence-band top lies 0.20 eV below r²SCAN's, and its conduction-band bottom 0.15 eV above r²SCAN's, whose gap is 1.08 eV with the supercell's settings. Unless it is said below, a deep level stays put while those edges move, so its depth changes by that edge's shift.", "The level (0/−1) isn't given: a further hole may well be held like the one before it, but this method can't show how deeply. It isn't known whether the defect can turn positive. At a charge of −1 the hole has a wide orbital made of the band's own states, so that hole's energy is counted from the valence-band top, and moves with it from r²SCAN to HSE06.", "At a charge of −2, its 4 nearest As (at first 2.65 Å away) move about 0.25 Å inwards. At a charge of −1, with one unpaired electron and 31% of the atoms' spin on one As, its 4 nearest As (at first 2.65 Å away) move about 0.25 Å inwards.", "At a charge of +2 it or the atoms near it can rearrange, but the best such structure that was found misses being stable by 0.29 eV where it comes nearest: one As atom nearby moves 2.6 Å, into the empty site, and then has 3 As at 2.50 to 2.61 Å.", "The following capture's numbers are only for information, and aren't settled, since a carrier has a wide orbital, which so small a cell confines. At a charge of −1 the defect can capture an electron from the conduction-band bottom, which frees 1.23 eV. The atoms then move, by 1.8 amu^½ Å in mass-weighted distance, and give 0.16 eV to phonons, so the emission peaks at 1.07 eV. Of that relaxation, 0.05 eV is the correction for the cell's size, mostly for the ions' polarisation beyond it. The motion and its forces are only those within the cell. By the forces that set off that motion, the phonons' mean energy is 29 meV, and so the Huang–Rhys factor is 5.4. That makes the band 0.16 eV wide at half its height in the cold, and 0.22 eV at 300 K. The two states' parabolas cross 1.8 eV up, which is the classical barrier to capture without light. Any error in HSE06's gap passes into these energies.", "These further numbers aren't settled. By r²SCAN's own states, at +2, +1, 0, −1 and −2, (0/−1) lies 0.13 eV inside the valence band. A carrier in a wide orbital is counted from its band edge there, and moves with it from r²SCAN to HSE06. The energy of so spread a hole depends on the cell. At its one k-point, the perfect crystal's highest filled level lies 0.36 eV below the valence-band top.", "These numbers aren't settled, and are only for information. With the Fermi level at the valence-band top, the formation energy came out at 2.35 eV or less at a charge of 0. A bound isn't a run's energy, but that of the next charge with a weakly bound carrier added.", "With the Fermi level at the valence-band top, the formation energy is 3.00 eV at a charge of +1. By these runs that charge is never stable, and in a larger cell the defect may not keep it.", "With the Fermi level less than 0.14 eV below the conduction-band bottom its energy is below zero, so it would form until it had pushed the Fermi level back.", "The remaining notes are on the crystal's structure and ground state.", "At its size, the gap in r²SCAN is typically 20 to 40% too narrow, by our tests, and can be under half the real one."]}, "run_times": {"this_property": ["Our DFT code, r²SCAN single point (8 atoms, 75 k-points): 4 s on 4 vCPUs (AMD EPYC).", "Our DFT code, HSE06 single point with band energies (8 atoms, 75 k-points, bands at 4 k-points): 55 s on 16 vCPUs (Intel Xeon).", "Our DFT code, r²SCAN single point with band energies (8 atoms, 5×5×5 k-mesh, bands at 4 k-points): 9 s on 4 vCPUs (AMD EPYC).", "Our DFT code, r²SCAN DFPT Γ-point phonons, permittivity and Born charges with their ground state (8 atoms, 147 k-points, further k-points of its own for the field's response): 3.1 min on 4 vCPUs (Intel Xeon 6975P-C).", "pydefect, finite-size charge corrections, 20 runs: 2 s each on 4 vCPUs, summing to 40 s.", "Its runs, timed or not, include those on the perfect crystal, and any on an element, but not those behind its hull of competing phases."]}}